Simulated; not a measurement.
{"property": "core-level binding energies and their shifts (XPS)", "surface": "bare NiSi(010), in the setting Pnma, whose b is the shortest axis", "species": "NbCl5 (niobium pentachloride), after a reaction on the surface. It is split into Cl3Nb (bonded to the surface's Ni and Si), Cl (bonded to the surface's Si) and Cl (bonded to the surface's Ni and Si). Within the adsorbate 2 Nb–Cl bonds opened. Within the slab 4 Ni–Si bonds formed.", "structure_from": "r²SCAN+rVV10 in our DFT code relaxed it, after a search with a learned potential. That search was for the whole adsorbate and met this product on the way, so other products may lie lower, and the barrier to it wasn't calculated.", "series": ["Core levels of the products of the adsorption of the compounds MCl5 on bare NiSi(010), in the setting Pnma, whose b is the shortest axis, changing the central atom M", "Core levels of the products of the adsorption of NbCl5 on bare silicides and aluminides, changing the compound"], "slab": "The slab was cut from the bulk crystal, with 5 atomic layers. The lowest 2 are held at the bulk's places. Here its cell has 40 Ni, 40 Si, Nb and 5 Cl in all, on 1.13 nm², which makes 0.89 of the added species per nm². This five-layer slab takes a (1×2) distortion of up to 0.5 Å, which is calculated and not a measured one, and an adsorbate can change it. The clean face is metastable, as a rearranged form of a slab of 80 atoms lies about 0.1 eV lower in r²SCAN+rVV10.", "definition": "A binding energy is the energy that takes one electron out of that atom's core shell, with the other electrons relaxed and the nuclei held, as in the main line of an X-ray photoelectron spectrum (XPS). It counts from the Fermi level. For a shift from a gas, the clean face's work function is added. A shift is this line less the other, so that a positive one is a higher binding energy. Its initial-state part is the change in the depth of the shell's Kohn–Sham level without a hole, and its final-state part is the rest, which is negative where the hole is better screened. Satellites, multiplets and vibrations are left out.", "method": "Plane-wave PAW DFT in VASP 6.6.1, in r²SCAN, RPBE and PBEsol, all on that one structure, with a cutoff of 450 eV, real-space projectors, Gaussian smearing of 0.15 eV, a shifted 3×3 mesh, and the Coulomb kernel cut off across the vacuum. The PAW files are Ni, Si_GW, Nb_sv and Cl_GW. Each energy is the difference of two self-consistent total energies, with and without the hole (ΔSCF). The hole is spherical and has no spin, and the rest of the core is frozen. The runs have no spin. The electron goes to the Fermi level. Our own classical correction, for a charge and its mirror image with the calculated dipole, takes out the repulsion of the hole's periodic images. Charges are Bader's, from critic2, and count the hole's own. They're only a rough guide to a shift, since a hole makes its atom's basin swell, and the border between two atoms of one element moves easily. So a species' gain of Bader electrons overstates what the hole draws from the slab, most of all where its atom is bonded to the surface. A bond here is a distance within about 0.4 Å of the sum of two covalent radii.", "scale": "The calculation gives only differences, so each functional is made to match one measured line of each element, which no shift depends on: Nb 3d5/2 at 202.3 eV from the Fermi level in niobium (as given by the X-Ray Data Booklet); Cl 2p3/2 at 207.39 eV in HCl gas (as given by Beach, 1985); Ni 2p3/2 at 852.8 eV from the Fermi level in NiAl (as given by Hsu et al., 1988); Si 2p3/2 at 107.1 eV in SiH4 gas (our estimate from the 107.3 eV that Ozaki et al., 2016 give for Si 2p, which we take for the doublet's centre).", "known_errors": "Our lab check was on faces of metals, clean and with atoms or small molecules. r²SCAN missed 19 measured shifts of the substrate's own top atoms by 0.07 eV on average, or 20% of their mean size (RPBE by 0.06 eV and PBEsol by 0.06 eV), and by 0.1 at most, and had the right sign in 15 of the 15 of 0.2 eV or more. It missed 34 binding energies by 0.20 eV on average, or 0.05% (RPBE by 0.26 eV and PBEsol by 0.27 eV), and by 0.7 at most. In a change of those from one species or surface to another it missed by 0.29 eV, or 23% of the changes' mean size. That met our own marks. It had no case like this one, with such a species on this sort of substrate, so these values' errors may be larger. A transition metal's own line in a compound is less sure: r²SCAN missed 6 measured shifts of Ti, Cr, Fe and Co between gases by 0.45 eV on average, or 18% (HSE06 by 0.30 eV). The scale of Nb and Ni is set in a metallic crystal, and carries over to other materials less well. On such scales r²SCAN's binding energies of gases were off from measurements by -0.1 to +0.1 eV for Sn, -1.2 to -0.3 eV for Ti, -1.1 to -0.3 eV for Cr, +0.3 to +0.4 eV for Fe and +0.2 to +0.9 eV for Co (at most 0.3%), and no other element was tested. A distance between such a line and another element's has that error too, and shifts between like compounds should be surer. On the molecules by which we chose the PAW files, r²SCAN's shifts differed on average from those of all-electron PySCF, whose whole core relaxes, by 0.12 eV for Nb (5%; 2 molecules; 0.08 eV in the final-state part alone), 0.09 eV for Cl (3%; 7 molecules; 0.03 eV in the final-state part alone), 0.08 eV for Ni (8%; 3 molecules; 0.23 eV in the final-state part alone) and 0.18 eV for Si (7%; 6 molecules; 0.11 eV in the final-state part alone). In tests on Al, Cu or Ru, a line moved by 0.02 eV on average and 0.07 at most with the holes twice as far apart, at the same coverage (6 holes, in PBEsol); by 0.01 eV on average and 0.02 at most with a finer k-mesh (6 holes, in PBEsol); by 0.04 eV on average and 0.14 at most with a cutoff of 600 eV and exact projectors (6 holes, in r²SCAN). At the top of a tall species the holes' distance moved one by 0.11 eV. No thicker slab of a metal was tested. No shift of a surface species from a free molecule was checked against measurements, and such a one also has the error of the face's vacuum level. The lines are for this coverage, and include the field of the species in the other cells. In three PBEsol tests outside metals, a quarter of the coverage moved a line by 0.14 to 0.37 eV, or 14 to 27% of the species' change to the vacuum level. A line also depends on its structure: bonds 0.02 Å shorter moved one molecule's Hf 4f by 0.22 eV.", "not_calculated": "The lines of 3 further sorts of atom in or beside the species.", "substrate": {"about": "Its own lines are of a hole in a supercell of 96 atoms of the bulk crystal, at the slab's calculated lattice. The scales' crystals have lattices of their own, so even a pure metal's line can differ a little from the one that sets its scale.", "binding_energy_eV": {"Ni 2p3/2": {"r²SCAN": 853.74, "RPBE": 853.68, "PBEsol": 853.66}, "Si 2p3/2": {"r²SCAN": 99.57, "RPBE": 99.68, "PBEsol": 99.77}}, "clean_face's_work_function_eV": {"r²SCAN": 4.72, "RPBE": 4.54, "PBEsol": 4.73}, "work_function_with_the_species_in_r²SCAN_eV": 5.22}, "lines": [{"line": "Nb 3d5/2", "atom": "Nb1", "which_is": "Nb in Cl3Nb, bonded to 3 Cl, and to 4 Si and 4 Ni of the surface", "atoms_like_it_with_itself": 1, "bond_lengths_ang": {"Cl": [2.43, 2.54, 2.91], "surface Si": [2.49, 2.61, 2.79, 2.86], "surface Ni": [2.71, 2.73, 2.89, 2.9]}, "height_over_the_clean_face's_outermost_heavy_atom_ang": 0.9, "binding_energy_eV": {"r²SCAN": 203.58, "RPBE": 203.45, "PBEsol": 203.43}, "shifts": [{"from": "free NbCl5's Nb bonded to 5 Cl", "eV": {"r²SCAN": -6.42, "RPBE": -6.19, "PBEsol": -5.97}, "initial-state_part_in_r²SCAN_eV": -3.09, "final-state_part_in_r²SCAN_eV": -3.33}], "in_r²SCAN": {"bader_charge_without_and_with_the_hole_e": [1.34, 0.8], "species'_gain_of_bader_electrons_with_the_hole": 1.48, "correction_for_the_hole's_images_already_included_eV": 0.0}}, {"line": "Cl 2p3/2", "atom": "Cl2", "which_is": "Cl in Cl3Nb, bonded to Nb, and to Si of the surface", "atoms_like_it_with_itself": 1, "bond_lengths_ang": {"Nb": [2.91], "surface Si": [2.13]}, "height_over_the_clean_face's_outermost_heavy_atom_ang": 2.0, "binding_energy_eV": {"r²SCAN": 198.56, "RPBE": 198.58, "PBEsol": 198.63}, "shifts": [{"from": "free NbCl5's Cl bonded to Nb (the mean of 5 such atoms, at 205.83 eV in r²SCAN, which lie from 205.43 to 206.10)", "eV": {"r²SCAN": -2.55, "RPBE": -2.61, "PBEsol": -2.47}, "initial-state_part_in_r²SCAN_eV": -0.52, "final-state_part_in_r²SCAN_eV": -2.03}], "in_r²SCAN": {"bader_charge_without_and_with_the_hole_e": [-0.72, -0.08], "species'_gain_of_bader_electrons_with_the_hole": 0.58, "correction_for_the_hole's_images_already_included_eV": -0.01}}, {"line": "Cl 2p3/2", "atom": "Cl3", "which_is": "Cl in Cl3Nb, bonded to Nb, and to Si of the surface", "atoms_like_it_with_itself": 1, "bond_lengths_ang": {"Nb": [2.54], "surface Si": [2.28]}, "height_over_the_clean_face's_outermost_heavy_atom_ang": 2.2, "binding_energy_eV": {"r²SCAN": 198.87, "RPBE": 198.88, "PBEsol": 198.92}, "shifts": [{"from": "free NbCl5's Cl bonded to Nb (the mean of 5 such atoms, at 205.83 eV in r²SCAN, which lie from 205.43 to 206.10)", "eV": {"r²SCAN": -2.24, "RPBE": -2.3, "PBEsol": -2.18}, "initial-state_part_in_r²SCAN_eV": 0.07, "final-state_part_in_r²SCAN_eV": -2.31}], "in_r²SCAN": {"bader_charge_without_and_with_the_hole_e": [-0.68, -0.09], "species'_gain_of_bader_electrons_with_the_hole": 0.64, "correction_for_the_hole's_images_already_included_eV": -0.01}}, {"line": "Cl 2p3/2", "atom": "Cl4", "which_is": "Cl, bonded to Si of the surface", "atoms_like_it_with_itself": 1, "bond_lengths_ang": {"surface Si": [2.09]}, "height_over_the_clean_face's_outermost_heavy_atom_ang": 2.1, "binding_energy_eV": {"r²SCAN": 198.32, "RPBE": 198.35, "PBEsol": 198.38}, "shifts": [{"from": "free NbCl5's Cl bonded to Nb (the mean of 5 such atoms, at 205.83 eV in r²SCAN, which lie from 205.43 to 206.10)", "eV": {"r²SCAN": -2.79, "RPBE": -2.83, "PBEsol": -2.72}, "initial-state_part_in_r²SCAN_eV": -0.87, "final-state_part_in_r²SCAN_eV": -1.92}], "in_r²SCAN": {"bader_charge_without_and_with_the_hole_e": [-0.73, -0.07], "species'_gain_of_bader_electrons_with_the_hole": 0.47, "correction_for_the_hole's_images_already_included_eV": -0.02}}, {"line": "Cl 2p3/2", "atom": "Cl5", "which_is": "Cl, bonded to Si and Ni of the surface", "atoms_like_it_with_itself": 1, "bond_lengths_ang": {"surface Si": [2.22], "surface Ni": [2.38]}, "height_over_the_clean_face's_outermost_heavy_atom_ang": 2.1, "binding_energy_eV": {"r²SCAN": 198.24, "RPBE": 198.28, "PBEsol": 198.31}, "shifts": [{"from": "free NbCl5's Cl bonded to Nb (the mean of 5 such atoms, at 205.83 eV in r²SCAN, which lie from 205.43 to 206.10)", "eV": {"r²SCAN": -2.87, "RPBE": -2.91, "PBEsol": -2.79}, "initial-state_part_in_r²SCAN_eV": -0.66, "final-state_part_in_r²SCAN_eV": -2.21}], "in_r²SCAN": {"bader_charge_without_and_with_the_hole_e": [-0.68, -0.07], "species'_gain_of_bader_electrons_with_the_hole": 0.49, "correction_for_the_hole's_images_already_included_eV": -0.01}}, {"line": "Cl 2p3/2", "atom": "Cl6", "which_is": "Cl in Cl3Nb, bonded to Nb, and to Ni of the surface", "atoms_like_it_with_itself": 1, "bond_lengths_ang": {"Nb": [2.43], "surface Ni": [2.33]}, "height_over_the_clean_face's_outermost_heavy_atom_ang": 2.4, "binding_energy_eV": {"r²SCAN": 198.24, "RPBE": 198.31, "PBEsol": 198.35}, "shifts": [{"from": "free NbCl5's Cl bonded to Nb (the mean of 5 such atoms, at 205.83 eV in r²SCAN, which lie from 205.43 to 206.10)", "eV": {"r²SCAN": -2.87, "RPBE": -2.87, "PBEsol": -2.75}, "initial-state_part_in_r²SCAN_eV": -0.64, "final-state_part_in_r²SCAN_eV": -2.23}], "in_r²SCAN": {"bader_charge_without_and_with_the_hole_e": [-0.56, -0.02], "species'_gain_of_bader_electrons_with_the_hole": 0.73, "correction_for_the_hole's_images_already_included_eV": -0.02}}, {"line": "Ni 2p3/2", "atom": "Ni7", "which_is": "surface Ni bonded to 5 Si, and to Cl and Nb of the species", "atoms_like_it_with_itself": 1, "bond_lengths_ang": {"Si": [2.27, 2.35, 2.45, 2.56, 2.62], "species Cl": [2.33], "species Nb": [2.71]}, "height_over_the_clean_face's_outermost_heavy_atom_ang": 0.3, "binding_energy_eV": {"r²SCAN": 852.8, "RPBE": 852.78, "PBEsol": 852.79}, "shifts": [{"from": "the substrate's own line", "eV": {"r²SCAN": -0.94, "RPBE": -0.9, "PBEsol": -0.87}, "initial-state_part_in_r²SCAN_eV": -0.83, "final-state_part_in_r²SCAN_eV": -0.11}], "in_r²SCAN": {"bader_charge_without_and_with_the_hole_e": [-0.21, 0.12], "correction_for_the_hole's_images_already_included_eV": 0.0}}, {"line": "Si 2p3/2", "atom": "Si8", "which_is": "surface Si bonded to 4 Ni, and to Cl and Nb of the species", "atoms_like_it_with_itself": 1, "bond_lengths_ang": {"Ni": [2.38, 2.38, 2.45, 2.74], "species Cl": [2.22], "species Nb": [2.61]}, "height_over_the_clean_face's_outermost_heavy_atom_ang": 0.2, "binding_energy_eV": {"r²SCAN": 99.5, "RPBE": 99.59, "PBEsol": 99.7}, "shifts": [{"from": "the substrate's own line", "eV": {"r²SCAN": -0.06, "RPBE": -0.09, "PBEsol": -0.06}, "initial-state_part_in_r²SCAN_eV": -0.03, "final-state_part_in_r²SCAN_eV": -0.03}], "in_r²SCAN": {"bader_charge_without_and_with_the_hole_e": [0.56, -0.08], "correction_for_the_hole's_images_already_included_eV": 0.0}}, {"line": "Si 2p3/2", "atom": "Si9", "which_is": "surface Si bonded to 4 Ni, and to Cl and Nb of the species", "atoms_like_it_with_itself": 2, "bond_lengths_ang": {"Ni": [2.31, 2.33, 2.5, 2.56], "species Cl": [2.13], "species Nb": [2.79]}, "height_over_the_clean_face's_outermost_heavy_atom_ang": 0.1, "binding_energy_eV": {"r²SCAN": 99.98, "RPBE": 100.04, "PBEsol": 100.14}, "shifts": [{"from": "the substrate's own line", "eV": {"r²SCAN": 0.41, "RPBE": 0.37, "PBEsol": 0.38}, "initial-state_part_in_r²SCAN_eV": 0.32, "final-state_part_in_r²SCAN_eV": 0.09}], "in_r²SCAN": {"bader_charge_without_and_with_the_hole_e": [0.8, 0.11], "correction_for_the_hole's_images_already_included_eV": 0.0}}, {"line": "Ni 2p3/2", "atom": "Ni10", "which_is": "surface Ni bonded to 6 Si, and to Nb of the species", "atoms_like_it_with_itself": 2, "bond_lengths_ang": {"Si": [2.31, 2.33, 2.41, 2.43, 2.48, 2.51], "species Nb": [2.73]}, "height_over_the_clean_face's_outermost_heavy_atom_ang": -1.3, "binding_energy_eV": {"r²SCAN": 853.14, "RPBE": 853.11, "PBEsol": 853.1}, "shifts": [{"from": "the substrate's own line", "eV": {"r²SCAN": -0.6, "RPBE": -0.57, "PBEsol": -0.56}, "initial-state_part_in_r²SCAN_eV": -0.44, "final-state_part_in_r²SCAN_eV": -0.16}], "in_r²SCAN": {"bader_charge_without_and_with_the_hole_e": [-0.46, -0.1], "correction_for_the_hole's_images_already_included_eV": 0.0}}, {"line": "Si 2p3/2", "atom": "Si11", "which_is": "surface Si bonded to 6 Ni, and to Nb of the species", "atoms_like_it_with_itself": 1, "bond_lengths_ang": {"Ni": [2.28, 2.29, 2.38, 2.43, 2.55, 2.62], "species Nb": [2.49]}, "height_over_the_clean_face's_outermost_heavy_atom_ang": -1.5, "binding_energy_eV": {"r²SCAN": 99.28, "RPBE": 99.41, "PBEsol": 99.5}, "shifts": [{"from": "the substrate's own line", "eV": {"r²SCAN": -0.28, "RPBE": -0.27, "PBEsol": -0.27}, "initial-state_part_in_r²SCAN_eV": -0.3, "final-state_part_in_r²SCAN_eV": 0.02}], "in_r²SCAN": {"bader_charge_without_and_with_the_hole_e": [0.29, -0.45], "correction_for_the_hole's_images_already_included_eV": 0.0}}], "agreement_of_the_functionals": {"shifts_whose_sign_they_agree_on": 10, "shifts_whose_sign_they_disagree_on": 0, "other_shifts_within_0.1_eV_of_zero_in_one_or_more": 1, "their_mean_span": "0.11 eV, or 6% of the shifts' mean size"}, "clean_face's_top_atoms'_binding_energies_in_r²SCAN_eV": ["Si bonded to 4 Ni and Si, 0.0 Å deep: 98.99", "Ni bonded to 4 Si, 0.0 Å deep: 852.90", "Si bonded to 5 Ni, 0.0 Å deep: 99.49", "Ni bonded to 5 Si, 0.1 Å deep: 852.82", "Ni bonded to 6 Si, 1.4 Å deep: 853.49", "Si bonded to 6 Ni and Si, 1.7 Å deep: 99.35", "Ni bonded to 6 Si, 2.0 Å deep: 853.55"], "structure": {"about": "In Å, with z along the outward normal. The atoms with lines are numbered, and the rest of the species and the slab's nearest atoms follow.", "cell_ang": [[10.179, 0.0, 0.0], [0.0, 11.095, 0.0], [0.0, 0.0, 20.0]], "atoms": ["Nb1 0.00 0.00 0.00", "Cl2 2.61 -0.53 1.17", "Cl3 -0.40 -2.14 1.32", "Cl4 -4.71 -2.35 1.22", "Cl5 -3.59 0.86 1.27", "Cl6 0.34 1.81 1.58", "Ni7 1.18 2.38 -0.51", "Si8 -2.51 0.34 -0.61", "Si9 2.65 0.30 -0.79", "Ni10 1.34 -1.08 -2.13", "Si11 -0.04 0.92 -2.32", "Si -4.90 -2.66 -0.83", "Si 2.06 2.60 -2.59", "Ni 1.22 1.22 -4.19", "Si 0.04 -2.74 -0.83", "Ni -1.32 2.35 -1.06", "Si 0.39 -1.94 -4.05", "Ni 3.71 2.34 -1.07", "Si -0.04 4.36 -0.87", "Ni -1.36 1.84 -4.07", "Ni -3.74 -0.96 -2.19", "Ni -3.88 2.37 -0.54", "Si 2.56 -3.16 -2.03", "Si 2.48 4.43 -0.80", "Ni 3.90 -1.32 -2.23", "Si 2.84 -0.38 -4.02", "Ni -1.17 -1.37 -2.27", "Si 5.06 0.84 -2.05", "Si -3.00 2.57 -2.58", "Si -2.20 -0.35 -4.04", "Si 0.32 3.32 -4.31", "Ni 1.28 4.73 -2.92", "Ni -1.33 6.37 -0.68", "Ni -3.88 -4.73 -1.09", "Ni -1.29 4.09 -2.88"]}, "run_times": ["the ground state of a slab in VASP, in PBEsol and then RPBE and then r²SCAN (86 atoms): 1,989 s on 16 vCPUs (Intel Xeon).", "a core hole of a slab in VASP, in PBEsol and then RPBE and then r²SCAN, 11 runs (86 atoms): 1,229 to 2,474 s each on 16 vCPUs (AMD EPYC, Intel Xeon)."]}